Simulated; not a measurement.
{"formula": "ScAm3O6", "space_group": "R-3", "property": "magnetic ground state among collinear orders", "method": {"name": "r²SCAN", "program": "dft", "known_error": "On compounds of Ce, Yb and the actinides in our tests, it told rightly whether a magnet has a net moment or is an antiferromagnet in 29 of 41, and gave moments to 30 of 43 that have no magnetic order."}, "notes": ["The moments are spins alone, and a site's is that within a sphere whose radius is about 0.4 of its atom's shortest bond.", "A label such as O1 counts that element's sites, in the structure's order.", "The values with spin–orbit coupling rest on a further run, with no atom moved and the spins started along c. All the others leave it out.", "Nearly all the compounds of Am from which the hull is built are copies of like elements' compounds, so a missing competing phase is likelier than usual.", "A partly filled 5f shell has several states in r²SCAN, and a calculation can end in one that is up to 0.1 eV per atom above the lowest, with another gap and another ranking of the magnetic orders. In our tests against measurement, r²SCAN bound trivalent americium too weakly, by about 0.8 eV for each Am atom, and tetravalent by 0.4. So it can make americium divalent where it really isn't.", "The moments on americium are the spins alone, without the orbital moment. In trivalent americium, the usual kind, the orbital moment cancels the spin, so americium may really have no moment.", "r²SCAN puts the filled 5f levels of americium too high and the empty ones too low, so the real gap may be much wider than r²SCAN's, as it was by 1.5 to 2 eV in our tests of three dioxides.", "With spin–orbit coupling a gap in r²SCAN is usually too narrow, so it needn't be nearer the real one than the gap without."], "caution": "Some of these results are doubtful; see the notes after them.", "values": {"magnetic_order": "ferromagnetic", "kind_of_order_is_decided_in_this_method": true, "net_moment_μB_per_formula_unit": 18.0, "magnetisation_T": 1.37, "site_moments_μB": {"Am": 5.39, "O1": -0.05, "O2": -0.06}, "with_spin_orbit": {"sizes_of_spin_moments_μB": {"Am": 5.2}, "net_spin_moment_μB_per_formula_unit": 17.49}, "without_it_on_the_same_k_points": {"sizes_of_spin_moments_μB": {"Am": 5.39}, "net_spin_moment_μB_per_formula_unit": 18.0}, "list_of_orders": [{"order": "parallel spins", "energy_meV_per_magnetic_atom": 0}, {"order": "spins opposed in 1/9 of the Am–Am pairs at 3.59 Å", "energy_meV_per_magnetic_atom": 11.6}, {"order": "spins opposed in 2/9 of the Am–Am pairs at 3.59 Å", "energy_meV_per_magnetic_atom": 14.7}, {"order": "spins opposed in 1/3 of the Am–Am pairs at 3.59 Å", "energy_meV_per_magnetic_atom": 15.9}, {"order": "spins opposed in all of the Am–Am pairs at 3.59 Å", "energy_meV_per_magnetic_atom": 25}]}, "structure": {"cell": {"a": 9.789, "c": 11.099}, "sites": [["Sc", "3a", 0, 0, 0], ["Sc", "3b", 0, 0, 0.5], ["Am", "18f", 0.0437, 0.2663, 0.2021], ["O", "18f", 0.0315, 0.1856, 0.8841], ["O", "18f", 0.0364, 0.2073, 0.4054]], "relaxed_in": "r²SCAN", "starting_structure": "a guess, made by putting other elements into another crystal's structure, with its cell estimated from like compounds, by learned potentials and a fit to DFT's volumes"}, "ground_state": {"method": "r²SCAN", "program": "dft", "energy_above_hull_meV_per_atom": 36}, "notes_on_the_results": {"notes": ["By their coarse meshes of k-points, the list's energies can be several meV off.", "This is the lowest state found from ten collinear starts. The list's distances and energies, per Am, are from rougher runs with fewer k-points, on the structure relaxed from parallel spins. With the full k-points, and relaxed only where that promised a gain, the best other state lies 11.6 meV per Am higher. The list leaves out further states, from +22 up."]}}